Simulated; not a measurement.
{"formula": "CaAl3Ge", "space_group": "I4mm", "property": "Bader charges", "method": {"name": "r²SCAN, with Bader's analysis of the density", "program": "our DFT code", "known_error": "In our tests on over 100 crystals, our DFT code's and VASP's mean charges of an element differed by 0.01 e in the median, and by about 0.3 e at most, in perchlorates, where our DFT code's match a calculation with all the electrons."}, "notes": ["Sites are numbered by element in the order of the structure's list, and are given only where an element's atoms differ by 0.05 e or more.", "A Bader charge is not an oxidation state: in a salt it's usually smaller, and in an alloy it also counts how the atoms share the space.", "Our own script averages the atoms' charges, and gives any maximum of the density on a bond between two like atoms of a non-metal or metalloid to those atoms.", "Electrons between the atoms, as in an electride, count as an atom's unless the density has a maximum there."], "structure": {"cell": {"a": 4.309, "c": 11.012}, "sites": [["Ca", "2a", 0, 0, 0], ["Al", "2a", 0, 0, 0.38], ["Al", "4b", 0, 0.5, 0.2477], ["Ge", "2a", 0, 0, 0.6096]], "relaxed_in": "r²SCAN", "starting_structure": "a calculated one from the Alexandria database"}, "values": {"mean_charges_e": {"Ca": 1.38, "Al": 0.33, "Ge": -2.37}, "charges_of_unlike_sites_e": {"Al1": -0.2, "Al2": 0.6}, "mean_basin_volumes_Å3": {"Ca": 14.9, "Al": 17.6, "Ge": 34.4}}, "ground_state": {"method": "r²SCAN", "program": "our DFT code", "energy_above_hull_meV_per_atom": 90, "magnetic_order": "none"}, "notes_on_the_results": {"notes": ["The remaining notes are on the crystal's structure and ground state.", "The crystal's relaxation began in space group Cm with 5 atoms in the primitive cell, and ended within 0.03 Å of the higher symmetry of space group I4mm."]}, "run_times": {"this_property": ["Our DFT code, r²SCAN single point with Bader charges (5 atoms, 864 k-points): 22 s on 4 vCPUs (AMD EPYC)."]}}